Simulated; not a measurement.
{"formula": "Ba2In2Sb3", "space_group": "C2/m", "property": "band gap", "method": {"name": "HSE06, without phonons or spin–orbit coupling, but for the values that name the coupling", "program": "dft", "known_error": "In our tests HSE06 closed several narrow gaps, of up to 0.3 eV, and an optical one of 0.75 eV. A zero can also be false where the real crystal has a lower symmetry."}, "values": {"band_gap_eV": 0.0, "band_gap_with_spin_orbit_eV": 0.0}, "structure": {"cell": {"a": 17.499, "b": 4.794, "c": 14.598, "beta": 125.67}, "sites": [["Ba", "4i", 0.1003, 0, 0.4619], ["Ba", "4i", 0.2387, 0, 0.8405], ["In", "4i", 0.0981, 0, 0.1664], ["In", "4i", 0.4499, 0, 0.191], ["Sb", "4i", 0.1057, 0, 0.9553], ["Sb", "4i", 0.3463, 0, 0.6881], ["Sb", "4i", 0.4143, 0, 0.3562]], "relaxed_in": "r²SCAN+rVV10", "starting_structure": "a calculated one from the Alexandria database"}, "ground_state": {"method": "r²SCAN+rVV10", "program": "dft", "energy_above_hull_meV_per_atom": 36, "band_gap_eV": 0.0, "band_gap_with_spin_orbit_eV": 0.0, "magnetic_order": "none"}, "notes_on_the_results": {"notes": ["The valence and conduction bands overlap, by at least 0.50 eV.", "When HSE06 is made self-consistent with spin–orbit coupling, any gap is still under 0.05 eV."]}, "run_times": {"this_property": ["HSE06 single point with band energies (14 atoms, 36 k-points, bands at 7 k-points): 34 s on 32 vCPUs (AMD EPYC).", "HSE06+SOC single point with band energies (14 atoms, 36 k-points, bands at 2 k-points): 7.3 min on 16 vCPUs (AMD EPYC).", "Together these used 2.2 vCPU-hours."]}}